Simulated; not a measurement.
{"formula": "La2C2Se", "space_group": "C2/c", "property": "electric field gradients and quadrupole couplings", "method": {"name": "r²SCAN", "program": "dft", "known_error": "In our tests on 74 crystals, 83 quadrupole couplings of various elements lay typically 10% from the measured ones, and within 25% four times in five, though small ones can be far off."}, "notes": ["The gradients are for atoms at rest. Vzz is the tensor's principal value of largest size. A coupling is the size of eQVzz/h, for the isotope's tabulated quadrupole moment Q (Stone, IAEA, INDC(NDS)-0833, 2021)."], "caution": "Some of these results are doubtful; see the notes after them.", "structure": {"cell": {"a": 14.47, "b": 4.287, "c": 7.23, "beta": 102.14}, "sites": [["La", "8f", 0.1402, 0.2015, 0.1415], ["C", "8f", 0.2283, 0.3672, 0.5297], ["Se", "4e", 0, 0.712, 0.25]], "relaxed_in": "r²SCAN", "starting_structure": "a calculated one from the Alexandria database"}, "values": {"sites": {"La": {"Vzz_1e21_V_per_m2": -11.4, "asymmetry": 0.46, "Vzz_axis": "towards a neighbouring C", "isotope": "139La", "quadrupole_coupling_size_MHz": 56.5, "highest_NQR_line_MHz": 11.9}, "C": {"Vzz_1e21_V_per_m2": -5.36, "asymmetry": 0.13}, "Se": {"Vzz_1e21_V_per_m2": -1.2, "asymmetry": 0.39}}}, "ground_state": {"method": "r²SCAN", "program": "dft", "energy_above_hull_meV_per_atom": 0, "magnetic_order": "none"}, "notes_on_the_results": {"notes": ["At C and Se, a coarser mesh of k-points may change the gradient by up to a quarter, or by 0.04 × 10²¹ V/m² where it is small."]}, "run_times": {"this_property": ["r²SCAN single point with electric field gradients, 2 runs (10 atoms): 18 s (972 k-points) and 32 s (1,920 k-points) on 16 vCPUs (AMD EPYC)."]}}